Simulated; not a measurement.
{"material": "amorphous SiO₂/largely crystalline HfO₂ with an oxide layer of 50% Mo and 50% Tm", "family": "dipole layers between amorphous silica and largely crystalline hafnia", "design": {"dopant": "Mo", "codopant": "Tm", "share": 50}, "added_cations_1e14_per_cm2": {"Mo": 3.63, "Tm": 3.63}, "method": "Learned potentials made this structure. NEP89 quenched the two films, and PET-MAD relaxed them, and then, with every mass set to 25 u, melted the middle of the stack at 5000 K, held it at 3200 K for 4.5 ps, cooled it to 1400 K in 9 ps and then to 100 K, and relaxed it. r²SCAN in our DFT code at 500 eV (PAW, Γ point, dipole correction) then relaxed it for up to 12 steps, towards 0.12 eV/Å. Atoms tagged 0 stayed where the potentials put them, and those tagged 2 moved as one body. The undoped stacks' and crystalline oxides' values were calculated beforehand in our DFT code, with the same PAW files. A threshold shift is the vacuum step of a blank, which is the same stack with a layer of HfO₂, less this stack's. The learned potential is poor for open 4f shells, so it melted Lu in place of Tm, and only the DFT relaxation tells the two apart. There Tm is trivalent, with its 4f electrons held in the core, so their levels are left out of the gap.", "check_against_measurements": "This method missed its check: for six elements, differences between mean shifts were 0.32 V off, where 0.25 was allowed and predicting no change gives 0.44. That supports a large change's direction, and not its size. The other quantities are unchecked. No measured shift was compared for Mo. No measured shift was compared for Tm.", "limits": "There is no silicon channel, gate metal or fixed charge, and the layer was put at the interface by hand. The potentials have no explicit long-range electrostatics. PET-MAD's energies favour large dipoles more than r²SCAN's do, so it probably exaggerates differences between layers. The slab's free faces can set its gap. The melt's height is fixed by an assumed volume for each oxide, which the added thickness mostly repeats.", "note": "This is one small glass. Its step scatters from glass to glass by 0.6 to 1.2 V, depending on the layer, so only the mean of many is a prediction. A state's shares are as our DFT code divides it among the atoms, and another division would give other shares.", "caution": "Some of these results are doubtful; see the notes after them.", "zero_of_the_shifts": "The blank only adds HfO₂ to HfO₂, which should shift nothing, yet its vacuum step lies 0.26 ± 0.05 V from that of the stack with no layer, for an unknown cause. So the zero of these shifts is unsure by about that much, and those from the blank were mostly more negative than the measured ones. This layer's mean shift is negative from the blank and positive from the stack with no layer, so the calculation doesn't show which way it moves a threshold.", "threshold_shift_of_all_cells_V": {"mean": -0.023, "standard_error": 0.073, "cells": 126, "mean_from_the_stack_with_no_layer": 0.239}, "r2SCAN": {"vacuum_step_hafnia_less_silica_eV": -2.323, "slab_gap_eV": 2.734, "highest_filled_state_shares": {"O": 0.95, "Si": 0.0, "Hf": 0.04, "Tm": 0.01, "Mo": 0.0}, "lowest_empty_state_shares": {"O": 0.39, "Si": 0.0, "Hf": 0.03, "Tm": 0.01, "Mo": 0.57}, "threshold_shift_V": 1.575, "largest_force_left_eV_per_angstrom": 0.07, "dopants": {"Mo": {"effective_coordination_number": 3.96, "oxygen_bond_angstrom": 1.791, "share_of_its_oxygens_on_Si": 0.0, "share_of_its_oxygens_on_Hf": 0.35}, "Tm": {"effective_coordination_number": 5.64, "oxygen_bond_angstrom": 2.251, "share_of_its_oxygens_on_Si": 0.14, "share_of_its_oxygens_on_Hf": 0.43}}, "Si_O_Si_bridges": 47, "oxygens_on_one_Si": 2, "O_O_bonds": 0}, "structure_from_the_learned_potentials": {"cell_angstrom": [10.5, 10.5, 30.0], "elements": "O Si Si O Si Si O O O O O O O O Si Si O Si O O Si O Si O O O O O O O O O Si Si Si Si O Si O O O O O O O O O Si Si Si O O Si O Si Si Si O O Si O Si O O O O O O O O Si O O O O Hf O Hf Hf O O Hf O O Hf O O O O O O O O O Hf O O O O Hf Hf O Hf Hf Hf O O Hf O Hf O O Hf Hf Hf O Hf O Hf Hf O Hf O O O O O O O O O O O O Hf O O Hf O O Hf Hf O O O O Tm O O O O O O Mo O O O O O Mo O O Tm Tm O Tm Mo Mo O O", "tags": "00111101010010011110101010000111100000111001111110000100010111100000100121211221211121122222111212121221122221222221121211111112212111122221121211111111111111111111111111", "positions_angstrom": [[3.792, 8.636, 7.667], [7.759, 6.128, 5.934], [9.774, 1.032, 9.373], [5.128, 9.535, 12.237], [0.017, 8.674, 8.907], [1.294, 8.519, 11.714], [2.529, 9.743, 5.738], [4.113, 5.336, 9.871], [0.84, 8.974, 7.542], [9.62, 7.338, 8.99], [9.82, 1.981, 8.07], [0.315, 0.647, 6.05], [1.048, 8.565, 10.114], [5.934, 2.507, 5.644], [5.158, 8.145, 8.409], [5.718, 0.455, 11.727], [8.105, 3.306, 11.798], [3.17, 1.294, 9.073], [4.762, 1.728, 11.96], [5.305, 6.587, 8.026], [1.654, 0.8, 11.352], [7.894, 6.068, 7.545], [4.857, 5.356, 11.316], [7.062, 10.428, 5.598], [6.5, 3.014, 9.687], [6.581, 5.103, 5.486], [7.075, 1.338, 7.796], [5.059, 8.904, 5.361], [7.426, 7.683, 5.525], [4.942, 8.33, 9.983], [2.862, 8.169, 11.822], [6.104, 0.401, 10.163], [7.458, 4.057, 10.512], [0.003, 4.905, 6.073], [1.467, 10.311, 6.823], [2.9, 5.617, 5.867], [6.392, 8.9, 7.666], [5.436, 4.038, 5.952], [2.218, 2.065, 12.217], [4.869, 6.776, 12.082], [8.532, 1.362, 10.321], [0.161, 3.307, 5.92], [8.515, 2.015, 5.747], [6.44, 5.129, 11.135], [0.261, 7.581, 12.471], [0.568, 1.336, 10.283], [3.202, 2.731, 9.915], [8.422, 1.726, 11.894], [6.102, 1.57, 9.038], [7.073, 1.446, 6.178], [10.377, 5.223, 7.672], [4.625, 1.343, 8.376], [3.629, 8.592, 6.032], [8.625, 4.856, 9.69], [6.535, 8.962, 6.027], [9.963, 1.967, 6.45], [4.356, 5.309, 8.291], [7.586, 6.684, 15.601], [9.2, 5.596, 5.352], [3.548, 2.724, 11.54], [2.891, 0.287, 10.345], [4.429, 8.237, 11.527], [9.566, 9.972, 9.027], [1.372, 5.433, 5.399], [4.016, 4.548, 5.28], [2.956, 5.472, 7.493], [5.168, 4.098, 7.567], [2.117, 0.875, 7.897], [9.55, 1.223, 12.876], [3.246, 7.139, 5.46], [9.157, 5.873, 8.525], [7.118, 0.829, 12.51], [4.337, 7.478, 24.72], [1.585, 0.227, 15.543], [0.839, 10.292, 24.675], [6.168, 10.328, 20.597], [4.3, 9.496, 20.998], [0.839, 3.672, 23.185], [4.339, 8.924, 23.198], [0.969, 3.741, 20.995], [6.091, 5.087, 22.703], [2.61, 5.036, 20.563], [0.491, 0.979, 20.377], [9.878, 8.947, 15.178], [4.338, 3.671, 23.187], [6.4, 2.018, 17.667], [6.395, 4.36, 18.84], [6.091, 10.337, 22.713], [0.838, 5.038, 24.66], [7.836, 10.291, 24.674], [7.841, 5.039, 24.66], [2.589, 5.086, 22.704], [5.5, 7.132, 20.438], [8.894, 0.522, 16.492], [2.453, 10.35, 20.498], [7.836, 2.234, 24.716], [2.963, 6.768, 19.66], [7.836, 7.478, 24.718], [2.557, 9.108, 18.883], [6.088, 6.334, 24.29], [7.07, 0.079, 17.407], [4.336, 2.232, 24.718], [0.839, 8.926, 23.2], [1.189, 2.587, 19.224], [9.541, 5.008, 20.486], [2.589, 2.557, 22.903], [9.589, 7.811, 22.908], [7.838, 8.925, 23.199], [9.587, 10.338, 22.718], [6.183, 5.334, 20.664], [6.088, 7.811, 22.907], [2.588, 10.338, 22.716], [9.588, 6.332, 24.29], [9.587, 1.09, 24.299], [2.588, 6.333, 24.29], [0.815, 8.942, 20.964], [7.544, 2.641, 19.325], [0.838, 2.234, 24.714], [9.613, 10.059, 20.38], [6.088, 1.086, 24.297], [6.19, 1.735, 20.44], [1.112, 7.609, 19.19], [8.755, 4.608, 16.672], [2.853, 1.483, 19.598], [10.223, 9.107, 18.573], [8.294, 5.109, 13.82], [7.79, 3.858, 21.092], [9.587, 2.559, 22.904], [4.342, 10.29, 24.672], [7.404, 8.536, 17.175], [4.339, 5.037, 24.66], [4.418, 4.292, 21.066], [0.69, 6.202, 20.542], [5.65, 9.754, 18.713], [4.496, 7.972, 18.993], [9.589, 5.086, 22.702], [6.086, 2.558, 22.904], [7.837, 3.673, 23.185], [2.589, 7.812, 22.908], [3.358, 2.536, 16.252], [0.008, 9.971, 16.722], [2.588, 1.088, 24.298], [0.965, 3.878, 17.141], [0.838, 7.478, 24.719], [9.536, 3.391, 19.238], [0.733, 1.406, 17.557], [7.457, 6.388, 17.824], [5.345, 6.78, 17.742], [5.078, 7.835, 15.002], [0.919, 2.791, 14.733], [8.006, 6.192, 20.014], [4.017, 4.18, 12.081], [1.58, 6.684, 17.321], [6.672, 8.25, 15.304], [6.025, 4.347, 15.831], [0.118, 5.901, 15.194], [9.837, 6.252, 18.284], [7.848, 9.259, 21.078], [8.202, 0.591, 19.2], [7.722, 4.191, 15.207], [2.748, 3.962, 18.904], [1.178, 10.066, 12.25], [8.451, 0.194, 14.334], [4.854, 3.548, 17.484], [7.638, 8.582, 13.761], [9.377, 7.172, 13.915], [1.689, 1.976, 15.982], [0.296, 5.491, 16.873], [6.541, 10.213, 15.486], [7.921, 2.506, 14.827]]}, "structure_after_r2SCAN": {"cell_angstrom": [10.5, 10.5, 30.0], "elements": "O Si Si O Si Si O O O O O O O O Si Si O Si O O Si O Si O O O O O O O O O Si Si Si Si O Si O O O O O O O O O Si Si Si O O Si O Si Si Si O O Si O Si O O O O O O O O Si O O O O Hf O Hf Hf O O Hf O O Hf O O O O O O O O O Hf O O O O Hf Hf O Hf Hf Hf O O Hf O Hf O O Hf Hf Hf O Hf O Hf Hf O Hf O O O O O O O O O O O O Hf O O Hf O O Hf Hf O O O O Tm O O O O O O Mo O O O O O Mo O O Tm Tm O Tm Mo Mo O O", "tags": "00111101010010011110101010000111100000111001111110000100010111100000100121211221211121122222111212121221122221222221121211111112212111122221121211111111111111111111111111", "positions_angstrom": [[3.792, 8.636, 7.667], [7.759, 6.128, 5.934], [9.835, 1.098, 9.417], [5.317, 9.527, 12.25], [0.067, 8.662, 8.94], [1.362, 8.585, 11.724], [2.529, 9.743, 5.738], [4.052, 5.356, 9.864], [0.84, 8.974, 7.542], [9.614, 7.357, 8.976], [9.82, 1.981, 8.07], [0.315, 0.647, 6.05], [1.116, 8.443, 10.13], [5.934, 2.507, 5.644], [5.158, 8.145, 8.409], [5.848, 0.479, 11.763], [7.995, 3.404, 11.842], [3.172, 1.296, 9.076], [4.831, 1.707, 11.997], [5.305, 6.587, 8.026], [1.67, 0.875, 11.341], [7.894, 6.068, 7.545], [4.838, 5.392, 11.282], [7.062, 10.428, 5.598], [6.493, 3.037, 9.677], [6.581, 5.103, 5.486], [7.075, 1.338, 7.796], [5.059, 8.904, 5.361], [7.426, 7.683, 5.525], [4.958, 8.356, 9.984], [2.948, 8.402, 11.908], [6.186, 0.446, 10.186], [7.432, 4.106, 10.488], [0.003, 4.905, 6.073], [1.467, 10.311, 6.823], [2.9, 5.617, 5.867], [6.392, 8.9, 7.666], [5.436, 4.038, 5.952], [2.297, 2.072, 12.251], [4.816, 6.795, 12.08], [8.616, 1.47, 10.383], [0.161, 3.307, 5.92], [8.515, 2.015, 5.747], [6.414, 5.234, 11.0], [0.427, 7.651, 12.606], [0.641, 1.507, 10.272], [3.264, 2.721, 9.941], [8.458, 1.86, 11.942], [6.105, 1.589, 9.035], [7.073, 1.446, 6.178], [10.377, 5.223, 7.672], [4.625, 1.343, 8.376], [3.629, 8.592, 6.032], [8.645, 4.853, 9.692], [6.535, 8.962, 6.027], [9.963, 1.967, 6.45], [4.356, 5.309, 8.291], [7.975, 6.963, 15.882], [9.2, 5.596, 5.352], [3.629, 2.713, 11.56], [2.881, 0.292, 10.344], [4.497, 8.297, 11.541], [9.694, 10.008, 9.177], [1.372, 5.433, 5.399], [4.016, 4.548, 5.28], [2.956, 5.472, 7.493], [5.168, 4.098, 7.567], [2.117, 0.875, 7.897], [9.634, 1.518, 12.94], [3.246, 7.139, 5.46], [9.157, 5.873, 8.525], [7.229, 0.888, 12.574], [4.94, 7.844, 25.011], [1.972, 0.604, 15.728], [1.442, 10.659, 24.966], [6.787, 10.683, 20.898], [4.9, 9.863, 21.298], [1.442, 4.039, 23.476], [4.942, 9.29, 23.489], [1.556, 4.086, 21.269], [6.694, 5.454, 22.994], [3.178, 5.37, 20.843], [1.087, 1.325, 20.656], [10.307, 9.213, 15.394], [4.941, 4.038, 23.478], [6.916, 2.307, 17.987], [6.909, 4.683, 19.121], [6.694, 10.704, 23.004], [1.441, 5.404, 24.951], [8.439, 10.658, 24.965], [8.444, 5.405, 24.951], [3.192, 5.452, 22.995], [6.03, 7.443, 20.791], [9.376, 0.835, 16.679], [3.043, 10.717, 20.785], [8.439, 2.6, 25.007], [3.523, 7.092, 19.919], [8.439, 7.845, 25.01], [3.164, 9.459, 19.194], [6.69, 6.7, 24.581], [7.607, 0.375, 17.682], [4.939, 2.598, 25.009], [1.442, 9.292, 23.491], [1.74, 2.914, 19.47], [10.097, 5.34, 20.765], [3.192, 2.924, 23.194], [10.192, 8.178, 23.199], [8.441, 9.291, 23.49], [10.19, 10.704, 23.009], [6.746, 5.658, 20.955], [6.69, 8.177, 23.198], [3.191, 10.705, 23.007], [10.191, 6.699, 24.581], [10.19, 1.457, 24.59], [3.191, 6.7, 24.581], [1.412, 9.291, 21.237], [8.102, 2.977, 19.581], [1.441, 2.6, 25.006], [10.215, 10.402, 20.615], [6.691, 1.453, 24.588], [6.794, 2.085, 20.751], [1.717, 7.972, 19.447], [9.183, 4.798, 16.907], [3.431, 1.818, 19.815], [10.813, 9.448, 18.812], [8.613, 5.311, 14.098], [8.368, 4.192, 21.379], [10.19, 2.925, 23.196], [4.945, 10.656, 24.963], [7.971, 8.854, 17.452], [4.942, 5.404, 24.951], [4.985, 4.612, 21.359], [1.237, 6.542, 20.749], [6.237, 10.083, 19.042], [5.068, 8.331, 19.35], [10.192, 5.452, 22.994], [6.689, 2.925, 23.195], [8.44, 4.04, 23.477], [3.192, 8.178, 23.199], [3.822, 2.799, 16.531], [0.471, 10.269, 16.889], [3.191, 1.455, 24.589], [1.477, 4.176, 17.437], [1.441, 7.845, 25.01], [10.098, 3.718, 19.534], [1.224, 1.715, 17.827], [7.958, 6.652, 18.061], [5.895, 7.193, 18.06], [5.459, 8.169, 15.348], [1.409, 3.205, 14.986], [8.552, 6.509, 20.297], [4.102, 4.174, 12.083], [2.064, 7.007, 17.583], [7.066, 8.554, 15.628], [6.426, 4.618, 16.19], [0.527, 6.189, 15.483], [10.278, 6.514, 18.493], [8.472, 9.621, 21.372], [8.783, 0.936, 19.469], [8.085, 4.397, 15.5], [3.316, 4.307, 19.176], [1.07, 10.142, 12.164], [8.76, 0.493, 14.526], [5.296, 3.767, 17.859], [7.98, 8.874, 14.063], [9.695, 7.408, 14.212], [2.131, 2.338, 16.234], [0.787, 5.802, 17.149], [6.927, 10.514, 15.826], [8.213, 2.71, 15.084]]}, "notes_on_the_results": {"known_limit": "Where our DFT code holds a lanthanide's 4f shell in the core, it uses pslibrary's PAW files with an added f projector. That projector was set by agreement with VASP, so a repeat in VASP isn't wholly independent. "}, "run_times": ["melt and quench of 2 cells with the learned potential PET-MAD, 64 runs (170 atoms): 2,460 to 6,256 s each on 4 vCPUs (AMD EPYC, Intel Xeon).", "r²SCAN relaxation in our DFT code, 127 runs (170 atoms): 142 to 1,276 s each on 16 vCPUs (AMD EPYC, Intel Xeon).", "HSE06 single point in our DFT code, 4 runs (170 atoms): 620 to 1,234 s each on 16 vCPUs (AMD EPYC, Intel Xeon)."]}